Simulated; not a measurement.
{"material": "amorphous SiO₂/largely crystalline HfO₂ with an oxide layer of 75% Zr and 25% Ta", "family": "dipole layers between amorphous silica and largely crystalline hafnia", "design": {"dopant": "Zr", "codopant": "Ta", "share": 25}, "added_cations_1e14_per_cm2": {"Ta": 1.81, "Zr": 5.44}, "method": "Learned potentials made this structure. NEP89 quenched the two films, and PET-MAD relaxed them, and then, with every mass set to 25 u, melted the middle of the stack at 5000 K, held it at 3200 K for 4.5 ps, cooled it to 1400 K in 9 ps and then to 100 K, and relaxed it. r²SCAN at 500 eV (PAW, Γ point, dipole correction) then relaxed it for up to 12 steps, towards 0.12 eV/Å. Atoms tagged 0 stayed where the potentials put them, and those tagged 2 moved as one body. The undoped stacks' and crystalline oxides' values were calculated beforehand in the DFT code, with the same PAW files. A threshold shift is the vacuum step of a blank, which is the same stack with a layer of HfO₂, less this stack's.", "check_against_measurements": "This method missed its check: for six elements, differences between mean shifts were 0.32 V off, where 0.25 was allowed and predicting no change gives 0.44. That supports a large change's direction, and not its size. The other quantities are unchecked. No measured shift was compared for Zr.", "limits": "There is no silicon channel, gate metal or fixed charge, and the layer was put at the interface by hand. The potentials have no explicit long-range electrostatics. PET-MAD's energies favour large dipoles more than r²SCAN's do, so it probably exaggerates differences between layers. The slab's free faces can set its gap. The melt's height is fixed by an assumed volume for each oxide, which the added thickness mostly repeats.", "note": "This is one small glass. Its step scatters from glass to glass by 0.6 to 1.2 V, depending on the layer, so only the mean of many is a prediction. A state's shares are as the DFT code divides it among the atoms, and another division would give other shares.", "zero_of_the_shifts": "The blank only adds HfO₂ to HfO₂, which should shift nothing, yet its vacuum step lies 0.26 ± 0.05 V from that of the stack with no layer, for an unknown cause. So the zero of these shifts is unsure by about that much, and those from the blank were mostly more negative than the measured ones. This layer's mean shift is negative from the blank and positive from the stack with no layer, so the calculation doesn't show which way it moves a threshold.", "threshold_shift_of_all_cells_V": {"mean": -0.126, "standard_error": 0.059, "cells": 127, "mean_from_the_stack_with_no_layer": 0.139}, "r2SCAN": {"vacuum_step_hafnia_less_silica_eV": -2.109, "slab_gap_eV": 3.506, "highest_filled_state_shares": {"Si": 0.03, "O": 0.94, "Hf": 0.02, "Zr": 0.0, "Ta": 0.01}, "lowest_empty_state_shares": {"Si": 0.01, "O": 0.37, "Hf": 0.19, "Zr": 0.29, "Ta": 0.15}, "threshold_shift_V": -0.033, "largest_force_left_eV_per_angstrom": 0.095, "dopants": {"Ta": {"effective_coordination_number": 5.59, "oxygen_bond_angstrom": 1.971, "share_of_its_oxygens_on_Si": 0.58, "share_of_its_oxygens_on_Hf": 0.08}, "Zr": {"effective_coordination_number": 5.19, "oxygen_bond_angstrom": 2.083, "share_of_its_oxygens_on_Si": 0.32, "share_of_its_oxygens_on_Hf": 0.48}}, "Si_O_Si_bridges": 41, "oxygens_on_one_Si": 14, "O_O_bonds": 0}, "structure_from_the_learned_potentials": {"cell_angstrom": [10.5, 10.5, 29.0], "elements": "Si Si O O O Si O Si Si O O Si O O Si O O O O O O Si O O Si Si Si Si O O O Si O O O O Si O Si O O O O O Si O O O Si O O Si O Si O O Si O O O Si O Si O O O O O Si O Si O Hf O Hf O O O O O O O O O Hf Hf Hf Hf O O O O O O O Hf Hf Hf O O O O O Hf Hf O O O O Hf O Hf O O O Hf O Hf Hf O Hf O O Hf O O O O Hf Hf Hf O Hf O O O O O Hf O Hf O O O O O O O Zr Zr O O Zr O O O Zr Ta O O Zr O Zr O O O O Ta O", "tags": "1101001110111000010010110100001001100010000000110111110001011111001110111111111111212121212221121122212222212222121221221212122121211121211112221111111111111111111111111", "positions_angstrom": [[7.119, 7.205, 11.672], [5.574, 7.449, 9.311], [6.332, 1.3, 5.038], [3.545, 0.555, 14.224], [5.314, 8.679, 8.246], [4.929, 1.329, 5.892], [4.381, 1.132, 11.922], [7.326, 4.266, 10.322], [2.875, 9.64, 13.627], [9.841, 3.925, 6.765], [5.675, 4.045, 10.282], [8.116, 3.086, 13.08], [0.987, 3.561, 11.325], [1.359, 10.039, 5.285], [8.41, 9.022, 7.232], [3.289, 8.158, 5.465], [5.456, 6.79, 6.261], [4.884, 3.44, 12.605], [3.045, 9.826, 7.478], [9.927, 9.384, 6.803], [4.341, 6.481, 9.791], [8.284, 3.799, 7.227], [1.879, 1.148, 10.497], [7.451, 5.726, 11.051], [10.483, 0.13, 5.93], [0.56, 6.691, 10.176], [7.74, 1.018, 5.812], [6.879, 6.454, 6.956], [4.402, 2.863, 5.972], [0.426, 1.409, 6.8], [2.716, 9.701, 12.011], [3.821, 6.833, 6.244], [3.861, 0.31, 5.202], [0.481, 10.472, 18.152], [7.366, 8.363, 15.199], [8.003, 7.577, 6.627], [0.567, 2.962, 7.191], [3.082, 6.84, 7.722], [1.619, 2.715, 10.106], [7.867, 2.301, 6.799], [8.279, 9.181, 8.824], [9.19, 0.723, 5.059], [6.716, 6.516, 8.575], [3.444, 5.372, 5.618], [4.472, 10.071, 8.251], [1.948, 3.514, 6.617], [9.605, 2.77, 13.662], [4.107, 10.388, 9.769], [2.856, 9.693, 5.847], [0.743, 6.153, 11.706], [9.562, 6.588, 9.445], [3.24, 5.765, 8.856], [7.97, 3.244, 11.453], [8.384, 7.85, 16.28], [8.104, 3.951, 8.819], [0.556, 2.949, 8.81], [3.469, 4.04, 6.567], [4.085, 8.638, 13.983], [7.447, 10.14, 6.594], [8.47, 8.11, 11.352], [4.282, 3.935, 11.157], [1.376, 9.563, 14.247], [1.592, 4.828, 12.182], [1.36, 4.494, 13.745], [3.98, 4.497, 8.072], [5.157, 0.792, 7.426], [3.239, 3.166, 10.116], [0.355, 8.369, 10.156], [3.23, 0.368, 11.026], [7.414, 4.981, 6.531], [9.2, 8.184, 9.896], [1.713, 5.778, 9.425], [7.662, 6.491, 19.774], [2.374, 0.104, 19.952], [7.571, 1.127, 19.879], [0.595, 5.136, 18.341], [9.324, 0.104, 20.05], [5.824, 2.624, 20.19], [8.994, 6.408, 16.017], [1.498, 1.681, 15.671], [9.29, 7.897, 20.24], [9.412, 2.643, 20.274], [2.39, 9.583, 23.953], [5.923, 5.354, 20.017], [2.387, 2.899, 22.428], [2.305, 3.936, 18.452], [5.887, 8.148, 22.433], [9.454, 9.163, 18.615], [4.138, 6.744, 21.947], [3.947, 2.434, 18.051], [9.389, 9.579, 23.958], [7.637, 9.266, 22.141], [2.387, 1.523, 23.9], [0.678, 7.957, 18.463], [5.282, 8.586, 16.454], [4.14, 0.234, 23.525], [2.375, 9.146, 18.557], [9.486, 3.916, 18.602], [2.388, 6.773, 23.903], [0.638, 9.266, 22.138], [0.641, 6.745, 21.946], [7.526, 10.405, 18.002], [0.638, 4.016, 22.135], [5.888, 2.9, 22.428], [7.639, 0.232, 23.526], [2.386, 4.331, 23.954], [7.636, 6.746, 21.947], [9.361, 5.383, 20.092], [4.137, 1.495, 21.944], [7.638, 5.483, 23.526], [0.64, 1.494, 21.942], [9.388, 2.899, 22.427], [2.412, 9.885, 16.62], [5.889, 4.328, 23.957], [5.863, 0.069, 19.999], [4.138, 5.483, 23.529], [7.639, 1.495, 21.943], [5.778, 9.064, 18.324], [0.639, 5.482, 23.525], [9.388, 6.77, 23.901], [0.62, 1.291, 19.816], [4.138, 4.017, 22.14], [2.374, 7.858, 20.356], [9.388, 8.149, 22.432], [2.431, 2.628, 20.251], [4.141, 9.269, 22.136], [9.388, 1.519, 23.896], [6.976, 1.942, 13.615], [2.389, 8.149, 22.431], [4.118, 1.256, 19.803], [0.639, 0.234, 23.524], [2.468, 5.359, 19.949], [4.156, 6.474, 19.845], [6.292, 3.452, 16.516], [5.887, 9.577, 23.962], [5.643, 0.852, 15.715], [9.389, 4.329, 23.955], [9.405, 3.724, 16.439], [5.977, 3.878, 18.56], [7.68, 5.019, 18.223], [0.678, 6.498, 19.858], [5.889, 1.517, 23.895], [7.639, 4.017, 22.138], [5.885, 6.768, 23.903], [9.198, 0.962, 15.785], [3.183, 5.024, 11.765], [6.457, 7.174, 13.133], [4.277, 5.006, 18.076], [3.668, 1.022, 16.326], [7.731, 4.888, 15.791], [7.658, 4.419, 13.89], [0.666, 2.636, 18.349], [7.446, 1.423, 16.457], [6.078, 6.01, 15.968], [2.28, 4.215, 16.437], [9.603, 8.906, 16.525], [4.217, 4.709, 15.891], [5.468, 7.598, 14.83], [7.787, 7.821, 17.958], [6.022, 7.882, 20.093], [0.496, 10.382, 15.848], [6.072, 8.014, 10.71], [0.467, 3.31, 15.094], [4.016, 6.22, 14.761], [3.995, 7.883, 18.465], [7.695, 2.432, 18.328], [4.146, 2.84, 14.999], [5.024, 1.848, 13.588], [4.243, 10.461, 18.15]]}, "structure_after_r2SCAN": {"cell_angstrom": [10.5, 10.5, 29.0], "elements": "Si Si O O O Si O Si Si O O Si O O Si O O O O O O Si O O Si Si Si Si O O O Si O O O O Si O Si O O O O O Si O O O Si O O Si O Si O O Si O O O Si O Si O O O O O Si O Si O Hf O Hf O O O O O O O O O Hf Hf Hf Hf O O O O O O O Hf Hf Hf O O O O O Hf Hf O O O O Hf O Hf O O O Hf O Hf Hf O Hf O O Hf O O O O Hf Hf Hf O Hf O O O O O Hf O Hf O O O O O O O Zr Zr O O Zr O O O Zr Ta O O Zr O Zr O O O O Ta O", "tags": "1101001110111000010010110100001001100010000000110111110001011111001110111111111111212121212221121122212222212222121221221212122121211121211112221111111111111111111111111", "positions_angstrom": [[7.152, 7.133, 11.606], [5.573, 7.446, 9.3], [6.332, 1.3, 5.038], [3.426, 0.401, 14.036], [5.314, 8.679, 8.246], [4.929, 1.329, 5.892], [4.292, 1.138, 11.846], [7.303, 4.218, 10.271], [2.736, 9.526, 13.39], [9.841, 3.925, 6.765], [5.653, 4.059, 10.229], [8.087, 2.99, 12.942], [0.98, 3.585, 11.284], [1.359, 10.039, 5.285], [8.41, 9.022, 7.232], [3.289, 8.158, 5.465], [5.456, 6.79, 6.261], [4.977, 3.398, 12.555], [3.045, 9.826, 7.478], [9.927, 9.384, 6.803], [4.34, 6.489, 9.796], [8.284, 3.799, 7.227], [1.83, 1.164, 10.428], [7.505, 5.661, 11.004], [10.483, 0.13, 5.93], [0.569, 6.709, 10.13], [7.74, 1.018, 5.812], [6.879, 6.454, 6.956], [4.402, 2.863, 5.972], [0.426, 1.409, 6.8], [2.624, 9.644, 11.787], [3.821, 6.833, 6.244], [3.861, 0.31, 5.202], [0.328, 10.421, 17.846], [7.168, 8.449, 14.927], [8.003, 7.577, 6.627], [0.567, 2.962, 7.191], [3.082, 6.84, 7.722], [1.613, 2.736, 10.076], [7.867, 2.301, 6.799], [8.279, 9.181, 8.824], [9.19, 0.723, 5.059], [6.716, 6.516, 8.575], [3.444, 5.372, 5.618], [4.472, 10.071, 8.251], [1.948, 3.514, 6.617], [9.591, 2.684, 13.461], [4.126, 10.423, 9.743], [2.856, 9.693, 5.847], [0.766, 6.192, 11.666], [9.576, 6.594, 9.398], [3.251, 5.767, 8.852], [7.888, 3.095, 11.331], [8.2, 7.877, 15.956], [8.104, 3.951, 8.819], [0.556, 2.949, 8.81], [3.469, 4.04, 6.567], [3.933, 8.488, 13.66], [7.447, 10.14, 6.594], [8.493, 8.058, 11.34], [4.295, 3.904, 11.142], [1.224, 9.434, 13.964], [1.587, 4.851, 12.124], [1.288, 4.506, 13.67], [3.98, 4.497, 8.072], [5.157, 0.792, 7.426], [3.239, 3.152, 10.103], [0.356, 8.383, 10.122], [3.167, 0.378, 10.926], [7.414, 4.981, 6.531], [9.206, 8.18, 9.874], [1.722, 5.774, 9.411], [7.491, 6.46, 19.436], [2.199, 0.066, 19.635], [7.398, 1.101, 19.517], [0.426, 5.087, 18.023], [9.146, 0.074, 19.722], [5.665, 2.584, 19.852], [8.815, 6.445, 15.655], [1.392, 1.585, 15.43], [9.113, 7.864, 19.904], [9.226, 2.602, 19.931], [2.214, 9.54, 23.605], [5.766, 5.307, 19.691], [2.212, 2.855, 22.079], [2.141, 3.888, 18.179], [5.712, 8.104, 22.085], [9.281, 9.14, 18.296], [3.962, 6.701, 21.599], [3.779, 2.387, 17.759], [9.214, 9.536, 23.61], [7.462, 9.223, 21.792], [2.212, 1.479, 23.552], [0.497, 7.912, 18.131], [5.085, 8.606, 16.145], [3.964, 0.19, 23.176], [2.206, 9.086, 18.256], [9.311, 3.88, 18.283], [2.213, 6.73, 23.554], [0.462, 9.223, 21.789], [0.465, 6.702, 21.598], [7.356, 10.389, 17.67], [0.462, 3.973, 21.786], [5.712, 2.856, 22.079], [7.464, 0.189, 23.178], [2.21, 4.288, 23.606], [7.461, 6.703, 21.598], [9.183, 5.347, 19.766], [3.961, 1.452, 21.595], [7.463, 5.439, 23.178], [0.465, 1.451, 21.594], [9.213, 2.855, 22.079], [2.232, 9.781, 16.322], [5.714, 4.284, 23.608], [5.696, 0.03, 19.674], [3.962, 5.439, 23.18], [7.464, 1.451, 21.595], [5.617, 9.044, 18.008], [0.463, 5.439, 23.177], [9.213, 6.726, 23.552], [0.444, 1.244, 19.474], [3.963, 3.974, 21.791], [2.199, 7.815, 20.013], [9.213, 8.105, 22.083], [2.248, 2.585, 19.923], [3.966, 9.226, 21.788], [9.213, 1.475, 23.548], [6.984, 1.885, 13.637], [2.214, 8.106, 22.082], [3.949, 1.207, 19.479], [0.464, 0.19, 23.175], [2.29, 5.328, 19.644], [3.994, 6.418, 19.5], [6.087, 3.458, 16.175], [5.712, 9.533, 23.613], [5.475, 0.852, 15.419], [9.213, 4.286, 23.606], [9.197, 3.693, 16.148], [5.814, 3.843, 18.231], [7.514, 5.003, 17.892], [0.498, 6.458, 19.514], [5.714, 1.474, 23.546], [7.463, 3.974, 21.789], [5.71, 6.725, 23.554], [9.111, 0.945, 15.539], [3.197, 4.98, 11.773], [6.418, 7.02, 13.032], [4.094, 4.958, 17.788], [3.444, 0.941, 16.061], [7.578, 4.916, 15.517], [7.648, 4.375, 13.658], [0.487, 2.59, 18.01], [7.328, 1.443, 16.062], [5.888, 6.003, 15.751], [2.122, 4.14, 16.181], [9.438, 8.895, 16.213], [4.045, 4.638, 15.596], [5.302, 7.533, 14.584], [7.615, 7.802, 17.629], [5.848, 7.839, 19.764], [0.35, 10.298, 15.534], [6.114, 7.994, 10.687], [0.379, 3.268, 14.924], [3.834, 6.148, 14.492], [3.836, 7.831, 18.14], [7.52, 2.417, 17.972], [3.881, 2.735, 14.753], [4.964, 1.757, 13.51], [4.051, 10.399, 17.858]]}, "run_times": ["melt and quench of 2 cells with the learned potential PET-MAD, 64 runs (169 atoms): 3,575 to 5,745 s each on 4 vCPUs (AMD EPYC).", "r²SCAN relaxation, 128 runs (169 atoms): 101 to 1,097 s each on 16 vCPUs (AMD EPYC, Intel Xeon).", "HSE06 single point, 4 runs (169 atoms): 649 to 826 s each on 16 vCPUs (AMD EPYC, Intel Xeon)."]}